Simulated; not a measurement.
{"film": "amorphous In–Ga oxide (In:Ga = 1:1)", "defect": "an oxygen vacancy", "series": "Oxygen vacancies in amorphous In–Ga oxide (In:Ga = 1:1), from site to site", "method": "Plane-wave PAW DFT in our DFT code, at the one k-point (¼, ¼, ¼) and at the film's own fixed lattice. r²SCAN found the structures, with the middle of a smooth cutoff at 330 eV in the searches and then at 540 eV. HSE06, DD-PBE0 and HISS are single points at those structures, at 510 eV. DD-PBE0 has 1/ε∞ = 0.275 of exact exchange, by the film's calculated ε∞, and HISS is a double range-separated hybrid. An even number of electrons was relaxed without spin, and then tested for a lower magnetic state in r²SCAN, but in the hybrids only at saddles with a narrow gap. \"HSE06, relaxed\" is no single point, but has each structure converged again in HSE06. At each charge DFT relaxed starting structures about the site, and for a full shell that stayed there a learned potential proposed more. The lowest form at the site was taken, which needn't be the lowest in the cell. Where hops were searched, it then settled, step by step, into any lower minimum that it reaches with its electrons kept, either over less than 0.2 eV or, if that minimum is no hop away, by a way no higher than its lowest hop. Values are for the settled form unless they say otherwise. A vacancy lies at that O site of the perfect film which is left over when all O are matched to those by the least movement, so it can move while trapped electrons stay on some of the same metals. An ionised one often settles at another site, and its main level then includes that move. Annealing, which wasn't done, would let an ionised one find lower sites and the glass close up further about it, and so raise its levels. A formation energy has the Fermi level at the conduction edge, counts O from ½O₂ and H from ½H₂ at rest, and has Kumagai and Oba's correction for a charge's images. A level (q/q′) is the Fermi level at which those charges tie. Levels are counted from the same method's conduction edge in the perfect cell, with its atoms at rest, so a negative one is in the gap and a positive one in the band. That edge is at Γ, from a 2×2×2 mesh. Electrons that spread over more than a quarter of the atoms are the band's, and give no value. Atoms' shares and charges, lengths and harmonic wavenumbers are r²SCAN's. A free energy adds the ideal gas and three modes for each atom that comes or goes, and no other change in the film's vibrations or edges. To see whether the glass itself had relaxed, each full shell's form was undone, with any missing O put back in the best of up to 25 holes. A form one hop away wasn't, and may include such a gain. It's the end of one of the lowest few hops, and others may end lower. In, Ga and Zn count as bonded to O within 2.65, 2.35 and 2.5 Å, and to H within 2.45, 2.2 and 2.25. A bond to O is broken or made if it passes that by 0.15 Å on both sides. Coordinates are in Å from the O, the vacant site, the H or the middle of two H.", "film's_making": "The film is modelled by 8 cubic, periodic and stoichiometric cells of 180 atoms, with no surface and no hydrogen of their own. A learned potential cooled each from a melt, at 10 K/ps from 1,900 to 700 K, at no pressure. r²SCAN relaxed the cells to zero pressure, though a cube keeps a shear stress of about 1 GPa, and aged them: it put a vacancy (neutral, and +2) or a proton at each O, or a hydride beside each metal atom, relaxed, undid that and relaxed again, and kept any form that was over 0.04 eV lower with no O–O or metal–metal bond. A wider search can still find lower ones. A sputtered or ALD film isn't made so, and its structure may differ.", "known_errors": "At 34 sites r²SCAN's search was repeated with twice the effort and another seed. Of their 60 forms, 49 kept their energy within 0.05 eV. Seven came out lower, by up to 0.4 eV (about 30% of r²SCAN's gap), and four higher, by up to 0.75. Forms in five compositions were relaxed again in cells eight times as large, in r²SCAN at the lower cutoff and with no new search. Some bare vacancies then gave their electrons to the band, and fell by 0.4 to 1.5 eV (30% of r²SCAN's gap or more), so the small cell can hold forms that a film wouldn't. They were all three neutral ones whose filled level lay within 0.3 eV of the conduction edge, three of 13 from there to 0.7, and seven of nine at +1 within 0.6, but none of 13 deeper forms. With electrons kept at the defect, 39 levels moved by 0.05 eV (root mean square; 4% of that gap), and 81 formation energies by 0.06, but 20 others, in which more than five atoms move over 0.5 Å, by 0.18 (15%). At the same structures, 16 r²SCAN levels differed in VASP by 0.04 eV, and 40 formation energies by 0.07 (root mean squares; 3 and 5% of the gap). From each method's conduction edge, 29 levels lay on average 0.57 eV higher in r²SCAN than in the RPA with G₀W₀'s edge, and 0.40 higher in HSE06 (19 and 14% of G₀W₀'s gap). DD-PBE0's and HISS's differed from the RPA's by 2 and 5% of it (root mean squares), though their gaps are 17% wider. Where the ionised vacancy barely stays at its site, how far it settles depends on the search. ", "lab_check": "We found no measured thermodynamic level or formation energy of this defect in an amorphous film, so those and their trends with composition are unchecked. In crystalline ZnO, each method makes the vacancy deep, with no stable +1 charge, as is observed. Its filled level's depth there was 32% (1.0 eV) less than its absorption peak's energy in HSE06, which misses our bar of 0.8 eV, and 9 to 11% less in DD-PBE0 and HISS. With no bar set, 53 neutral vacancies' filled levels in amorphous InGaZnO₄ were compared with the mean optical depths of states in two sorts of transistor, which were put down to vacancies only by comparison with DFT. On average HSE06's were 17 and 31% too shallow, DD-PBE0's 36 and 13% too deep, and HISS's within 15%. HSE06's gap of amorphous InGaZnO₄ is 21% under measured ones, and DD-PBE0's and HISS's are 8 to 9% over.", "cell": {"atoms": "In36 Ga36 O108", "side_Å": 13.23, "film's_density_g/cm³": 6.02}, "site": "cell 6, site 109 (InGa2), an O that was chosen at random, apart from its cell's others", "that_O_in_the_perfect_film": {"its_metals_(and_how_many_O_each_has)": "Ga at 1.83 Å (4 O), Ga at 1.85 Å (4 O), In at 2.21 Å (6 O)", "Bader_charge_e": -1.3, "electron's_potential_energy_over_the_mean_at_O_eV": -0.13, "atoms_within_3.5_Å_xyz": "O 0.00 0.00 0.00; Ga 1.78 -0.34 0.32; Ga -1.26 0.97 0.95; In 0.07 -0.61 -2.12; O 2.25 -0.40 -1.50; O -0.10 1.54 -2.33; O -2.33 -0.48 1.56; O 1.90 -1.85 1.37; O -0.11 3.07 0.32; O -2.43 1.91 -0.21; O -1.26 1.70 2.65; O -1.72 -2.66 -1.19; O 1.30 -0.01 3.18; O 3.26 0.35 1.14"}, "cell's_gap_eV": {"r²SCAN": 1.8, "HSE06": 2.84, "DD-PBE0": 3.78, "HISS": 3.79, "HSE06, relaxed": 2.9}, "calculated_static_permittivity_in_the_correction": 12.9, "charges": [{"charge": "+2", "starting_structures": "28, of which 6 went to another place or bonding", "film's_change": {"furthest_move": "Ga by 1.17 Å", "move_over_0.5_Å": "2 Ga, 12 O and 4 In", "bonds_broken": "9 In–O and 3 Ga–O", "bonds_made": "11 In–O and 3 Ga–O"}, "atoms_within_3.5_Å_xyz": "O 1.82 -0.06 -1.28; O -0.41 1.33 -1.75; In -0.10 -0.77 -2.10; Ga -1.50 1.54 1.17; O -2.02 -0.17 1.55; Ga 2.55 -1.16 -0.05; O -1.70 -1.94 -1.17; In 1.34 2.32 -0.99; O -0.25 2.93 0.45; O 1.77 -2.01 1.42; In -2.97 -1.60 0.47; O 1.23 0.05 3.23; O -2.71 2.20 -0.05", "formation_energy_eV": {"r²SCAN": 3.06, "HSE06": 3.43, "DD-PBE0": 4.3, "HISS": 4.68, "HSE06, relaxed": 3.54}, "of_which_the_images'_correction_in_r²SCAN_eV": 0.34, "a_lower_form_one_hop_away": {"hop": "the vacancy moves", "barrier_in_r²SCAN_eV": 0.42, "formation_energy_eV": {"r²SCAN": 2.71, "HSE06": 3.02, "DD-PBE0": 3.89, "HISS": 4.24, "HSE06, relaxed": 3.14}}}, {"charge": "+1", "starting_structures": "5, of which 1 gave electrons to the conduction band", "trapped_electrons": {"of_the_highest_filled_level": "Ga with 4 O has 23% (and gains 0.40 e), Ga with 4 O has 16% (and gains 0.28 e)", "closest_of_those_metals": "Ga–Ga at 3.00 Å, against 3.36 in the perfect film"}, "film's_change": {"furthest_move": "In by 0.89 Å", "move_over_0.5_Å": "1 In, 1 O and 2 Ga", "bonds_broken": "1 In–O and 2 Ga–O", "bonds_made": "2 In–O and 1 Ga–O"}, "trapped_electrons'_Kohn–Sham_level_eV": {"r²SCAN": -0.74, "HSE06": -1.28, "DD-PBE0": -2.14, "HISS": -1.88, "HSE06, relaxed": -1.44}, "formation_energy_eV": {"r²SCAN": 4.35, "HSE06": 4.67, "DD-PBE0": 5.18, "HISS": 5.77, "HSE06, relaxed": 4.72}, "of_which_the_images'_correction_in_r²SCAN_eV": 0.1}, {"charge": "0", "starting_structures": "28, of which 5 gave electrons to the conduction band", "trapped_electrons": {"of_the_highest_filled_level": "Ga with 3 O has 20% (and gains 0.62 e), Ga with 3 O has 18% (and gains 0.57 e)", "closest_of_those_metals": "Ga–Ga at 2.55 Å, against 3.36 in the perfect film"}, "film's_change": {"furthest_move": "In by 0.81 Å", "move_over_0.5_Å": "1 In, 1 O and 2 Ga", "bonds_broken": "1 In–O and 1 Ga–O", "bonds_made": "1 In–O"}, "atoms_within_3.5_Å_xyz": "Ga 1.27 -0.20 0.69; Ga -0.97 0.98 0.98; O 1.71 -0.62 -1.11; In -0.09 -0.87 -2.17; O -0.21 1.35 -2.11; O -2.15 -0.48 1.50; O 1.64 -1.85 1.56; O -2.37 1.84 -0.14; O -0.08 3.10 0.33; O -1.61 -2.43 -1.27; O 3.22 0.13 1.02; O -1.25 1.75 2.67; O 1.36 0.05 3.18", "trapped_electrons'_Kohn–Sham_level_eV": {"r²SCAN": -1.01, "HSE06": -1.66, "DD-PBE0": -2.52, "HISS": -2.27, "HSE06, relaxed": -1.78}, "formation_energy_eV": {"r²SCAN": 3.85, "HSE06": 3.82, "DD-PBE0": 3.9, "HISS": 4.41, "HSE06, relaxed": 3.82}, "a_lower_form_one_hop_away": {"hop": "the vacancy moves", "barrier_in_r²SCAN_eV": 0.86, "formation_energy_eV": {"r²SCAN": 3.18, "HSE06": 2.95, "DD-PBE0": 3.0, "HISS": 3.33, "HSE06, relaxed": 2.94}}}], "level_(+2/0)_from_the_conduction_edge_eV": {"r²SCAN": 0.4, "HSE06": 0.2, "DD-PBE0": -0.2, "HISS": -0.14, "HSE06, relaxed": 0.14}, "that_level_with_the_lower_forms_one_hop_away_eV": {"r²SCAN": 0.23, "HSE06": -0.04, "DD-PBE0": -0.45, "HISS": -0.45, "HSE06, relaxed": -0.1}, "stable_charge_at_the_conduction_edge,_before_any_hop": {"r²SCAN": "+2", "HSE06": "+2", "DD-PBE0": "0", "HISS": "0", "HSE06, relaxed": "+2"}, "those_methods_agree_on_it": false, "levels_with_every_charge_at_the_chosen_site_eV": {"(+2/+1)": {"r²SCAN": 1.29, "HSE06": 1.24, "DD-PBE0": 0.88, "HISS": 1.09, "HSE06, relaxed": 1.18}, "(+1/0)": {"r²SCAN": -0.5, "HSE06": -0.85, "DD-PBE0": -1.27, "HISS": -1.36, "HSE06, relaxed": -0.9}}, "correlation_energy_U_there,_the_second_electron's_level_less_the_first's_eV": {"r²SCAN": -1.8, "HSE06": -2.09, "DD-PBE0": -2.15, "HISS": -2.45, "HSE06, relaxed": -2.08}, "repeats": [{"method": "Exact exchange with RPA correlation in our DFT code, on r²SCAN's orbitals, with a screening cutoff of 200 eV and at the same k-point and structures. The program warns of so coarse a mesh, but in one InGaZnO₄ cell a 2×2×2 one moved a level and two barriers by under 0.01 eV (about 1% of a barrier). The gap and the edge are G₀W₀'s, on r²SCAN, with a 2×2×2 mesh and a screening cutoff of 100 eV, and the images' correction is r²SCAN's.", "cell's_gap_eV": 3.29, "level_(+2/0)_from_the_conduction_edge_eV": -0.16}], "notes": ["At charge +2, the film doesn't go back once the defect is undone, but in r²SCAN stays 0.48 eV over where it began.", "At charge +1, the program warns of unconfirmed_state in HSE06, DD-PBE0, HISS and relaxed HSE06.", "In HSE06 and relaxed HSE06, the other charge is the stable one after that hop."], "note_on_the_runs": "A run of rough relaxations has up to four, with the time of all and the steps of the longest.", "run_times": ["rough r²SCAN relaxations of a search, in our DFT code, 39 runs (179 to 180 atoms): 53 to 1,048 s each on 8 vCPUs (AMD EPYC, Intel Xeon).", "relaxations with a learned potential, and not DFT, 2 runs (179 atoms): 4 to 9 s each on one shared H100.", "r²SCAN relaxation and single point, in our DFT code, 5 runs (179 to 180 atoms): 180 to 605 s each on 8 vCPUs (AMD EPYC).", "single points in HSE06, DD-PBE0, HISS, with the search for lower states, in our DFT code, 4 runs (179 to 180 atoms): 38 to 196 s each on one H200.", "HSE06 relaxation and single point, in our DFT code, 4 runs (179 to 180 atoms): 21 to 74 s each on one H200.", "rough r²SCAN relaxations of a search, in our DFT code, 3 runs (179 atoms): 352 to 516 s each on 4 vCPUs (AMD EPYC, Intel Xeon).", "the molecule O₂ in each method, in our DFT code (2 atoms): 256 s on 8 vCPUs (AMD EPYC).", "r²SCAN force constants by finite differences, in our DFT code (180 atoms): 246 s on 8 vCPUs (AMD EPYC).", "single point with r²SCAN, then GW, in our DFT code (180 atoms): 38 s on one H200.", "single point with r²SCAN, then the RPA, in our DFT code, 2 runs (179 atoms): 96 to 98 s each on one H200.", "single points in r²SCAN, HSE06, DD-PBE0, HISS, with the search for lower states, in our DFT code (180 atoms): 139 s on one H200.", "single points in HSE06, with the search for lower states, in our DFT code (180 atoms): 39 s on one H200."]}